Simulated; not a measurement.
{"formula": "AlRhO3", "space_group": "P6_3/mmc", "property": "infrared spectrum", "method": {"name": "r²SCAN, from the harmonic vibrations at Γ and the Born charges", "program": "dft", "known_error": "In our tests of r²SCAN on 200 measured infrared and Raman lines of 41 crystals, half of the frequencies were within 1.6% and nine in ten within 7%, soft ones worst, but no intensity was compared with a measurement."}, "notes": ["By symmetry, the optical modes are A1g + E1g + 3E2g, seen in Raman spectra alone; 3A2u + 3E1u, seen in infrared spectra alone; and 3B1g + 2B2u + 2E2u, seen in neither.", "Only a few kinds of bond are examined in naming a mode's motion, so it may also stretch others.", "The lines are at their harmonic, transverse frequencies. Stability away from Γ wasn't calculated. Intensities are areas, averaged over directions and for a mole of the formula as it's written. A relative one has the largest as 100, and is null where symmetry forbids the line. Brackets give the direction of the field that is absorbed. Only the main shares of the kinetic energy are given.", "The remaining notes are on the crystal's structure and ground state.", "In our tests on compounds of Rh, Ir, Pd, Pt or Au with oxygen or a halogen, the gap in r²SCAN was typically 30 to 50% narrower than HSE06's, which may itself be too wide."], "caution": "Some of these results are doubtful; see the notes after them.", "values": {"infrared_active_lines": 6, "strongest_line_cm-1": 543, "its_intensity_km_per_mol": 1250, "total_intensity_km_per_mol": 3359, "highest_polar_longitudinal_frequency_cm-1": 785, "lines": [{"frequency_cm-1": 98, "symmetry": "E2u", "relative_intensity": null, "raman_active": false, "kinetic_energy": "Rh 82%, O 18%"}, {"frequency_cm-1": 171, "symmetry": "E2g", "relative_intensity": null, "raman_active": true, "kinetic_energy": "Al 64%, O 36%"}, {"frequency_cm-1": 185, "symmetry": "B2u", "relative_intensity": null, "raman_active": false, "kinetic_energy": "Rh 88%"}, {"frequency_cm-1": 198, "symmetry": "E1u (⊥ c)", "relative_intensity": 0, "raman_active": false, "kinetic_energy": "Al 49%, O 26%, Rh 25%"}, {"frequency_cm-1": 280, "symmetry": "B1g", "relative_intensity": null, "raman_active": false, "kinetic_energy": "O 52%, Al 48%"}, {"frequency_cm-1": 354, "symmetry": "A2u (∥ c)", "relative_intensity": 1, "raman_active": false, "kinetic_energy": "Al 41%, Rh 32%, O 26%"}, {"frequency_cm-1": 398, "symmetry": "A2u (∥ c)", "relative_intensity": 87, "raman_active": false, "kinetic_energy": "O 56%, Al 43%", "motion": "stretches Al–O"}, {"frequency_cm-1": 500, "symmetry": "E1g", "relative_intensity": null, "raman_active": true, "kinetic_energy": "O 100%"}, {"frequency_cm-1": 506, "symmetry": "E2g", "relative_intensity": null, "raman_active": true, "kinetic_energy": "O 98%"}, {"frequency_cm-1": 537, "symmetry": "E2u", "relative_intensity": null, "raman_active": false, "kinetic_energy": "O 82%, Rh 18%"}, {"frequency_cm-1": 543, "symmetry": "E1u (⊥ c)", "relative_intensity": 100, "raman_active": false, "kinetic_energy": "O 81%, Rh 17%"}, {"frequency_cm-1": 582, "symmetry": "B1g", "relative_intensity": null, "raman_active": false, "kinetic_energy": "O 82%, Al 18%"}, {"frequency_cm-1": 644, "symmetry": "A1g", "relative_intensity": null, "raman_active": true, "kinetic_energy": "O 100%", "motion": "stretches Al–O"}, {"frequency_cm-1": 647, "symmetry": "A2u (∥ c)", "relative_intensity": 10, "raman_active": false, "kinetic_energy": "O 91%"}, {"frequency_cm-1": 678, "symmetry": "B2u", "relative_intensity": null, "raman_active": false, "kinetic_energy": "O 88%", "motion": "stretches Al–O"}, {"frequency_cm-1": 715, "symmetry": "E1u (⊥ c)", "relative_intensity": 71, "raman_active": false, "kinetic_energy": "O 66%, Al 34%", "motion": "stretches Al–O"}, {"frequency_cm-1": 716, "symmetry": "E2g", "relative_intensity": null, "raman_active": true, "kinetic_energy": "O 66%, Al 34%", "motion": "stretches Al–O"}, {"frequency_cm-1": 718, "symmetry": "B1g", "relative_intensity": null, "raman_active": false, "kinetic_energy": "O 66%, Al 34%", "motion": "stretches Al–O"}]}, "structure": {"cell": {"a": 3.116, "c": 11.757}, "sites": [["Al", "2c", "1/3", "2/3", 0.25], ["Rh", "2a", 0, 0, 0], ["O", "2b", 0, 0, 0.25], ["O", "4f", "1/3", "2/3", 0.0861]], "relaxed_in": "r²SCAN", "starting_structure": "a calculated one from the Materials Project"}, "ground_state": {"method": "r²SCAN", "program": "dft", "energy_above_hull_meV_per_atom": 39, "magnetic_order": "none"}, "notes_on_the_results": {"notes": ["The second strongest line, at 398 cm⁻¹, is 87% as strong as the strongest, so a small error could make them change places.", "The Born charges, as means over directions and each element's atoms, are 3.06 for Al, 2.73 for Rh and −1.93 for O. A line's dipole needn't follow from the mean Born charges, since their principal values run from 2.55 to 4.07 for Al and from 1.36 to 3.42 for Rh.", "The remaining notes are on the crystal's structure and ground state.", "The crystal lies 39 meV per atom above another structure of this formula, one from our own calculations in space group P6_3/mmc too but with its atoms arranged differently."]}, "run_times": {"this_property": ["r²SCAN DFPT Γ-point phonons, permittivity and Born charges with their ground state (10 atoms, 243 k-points, further k-points of its own for the field's response): 20 s on 16 vCPUs (Intel Xeon)."]}}